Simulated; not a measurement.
{"material": "amorphous SiO₂/largely crystalline HfO₂ with an oxide layer of 75% Al and 25% Eu", "family": "dipole layers between amorphous silica and largely crystalline hafnia", "design": {"dopant": "Eu", "codopant": "Al", "share": 75}, "added_cations_1e14_per_cm2": {"Al": 5.44, "Eu": 1.81}, "method": "Learned potentials made this structure. NEP89 quenched the two films, and PET-MAD relaxed them, and then, with every mass set to 25 u, melted the middle of the stack at 5000 K, held it at 3200 K for 4.5 ps, cooled it to 1400 K in 9 ps and then to 100 K, and relaxed it. r²SCAN in VASP at 420 eV (PAW, Γ point, dipole correction) then relaxed it for up to 12 steps, towards 0.12 eV/Å. Atoms tagged 0 stayed where the potentials put them, and those tagged 2 moved as one body. A threshold shift is the vacuum step of a blank, which is the same stack with a layer of HfO₂, less this stack's. The learned potential is poor for open 4f shells, so it melted Y in place of Eu, and only the DFT relaxation tells the two apart. There Eu is trivalent, with its 4f electrons held in the core, so their levels are left out of the gap. Our DFT code has no PAW file of Eu, Gd or Yb with 4f in the core, so VASP calculated these cells. The undoped ones are our DFT code's.", "check_against_measurements": "This method missed its check: for six elements, differences between mean shifts were 0.32 V off, where 0.25 was allowed and predicting no change gives 0.44. That supports a large change's direction, and not its size. The other quantities are unchecked. Measured with Al alone, in other stacks: +40 mV for each 10¹⁴/cm² (Suarez-Segovia et al., IEEE Electron Device Letters), and +0.12 V for 0.56 nm of its oxide (Zheng et al., IEEE Transactions on Electron Devices, 2022). No measured shift was compared for Eu.", "limits": "There is no silicon channel, gate metal or fixed charge, and the layer was put at the interface by hand. The potentials have no explicit long-range electrostatics. PET-MAD's energies favour large dipoles more than r²SCAN's do, so it probably exaggerates differences between layers. The slab's free faces can set its gap. The melt's height is fixed by an assumed volume for each oxide, which the added thickness mostly repeats.", "note": "This is one small glass. Its step scatters from glass to glass by 0.6 to 1.2 V, depending on the layer, so only the mean of many is a prediction. A state's shares are of its weight inside VASP's PAW spheres, and another division would give other shares.", "zero_of_the_shifts": "The blank only adds HfO₂ to HfO₂, which should shift nothing, yet its vacuum step lies 0.26 ± 0.05 V from that of the stack with no layer, for an unknown cause. So the zero of these shifts is unsure by about that much, and those from the blank were mostly more negative than the measured ones.", "threshold_shift_of_all_cells_V": {"mean": 0.061, "standard_error": 0.088, "cells": 125, "mean_from_the_stack_with_no_layer": 0.329}, "r2SCAN": {"vacuum_step_hafnia_less_silica_eV": -0.05, "slab_gap_eV": 3.74, "highest_filled_state_shares": {"O": 0.92, "Si": 0.0, "Hf": 0.08, "Al": 0.0, "Eu": 0.0}, "lowest_empty_state_shares": {"O": 0.58, "Si": 0.33, "Hf": 0.0, "Al": 0.0, "Eu": 0.09}, "threshold_shift_V": -0.918, "largest_force_left_eV_per_angstrom": 0.469, "dopants": {"Al": {"effective_coordination_number": 4.09, "oxygen_bond_angstrom": 1.79, "share_of_its_oxygens_on_Si": 0.53, "share_of_its_oxygens_on_Hf": 0.32}, "Eu": {"effective_coordination_number": 5.58, "oxygen_bond_angstrom": 2.402, "share_of_its_oxygens_on_Si": 0.55, "share_of_its_oxygens_on_Hf": 0.45}}, "Si_O_Si_bridges": 39, "oxygens_on_one_Si": 17, "O_O_bonds": 0}, "structure_from_the_learned_potentials": {"cell_angstrom": [10.5, 10.5, 29.0], "elements": "O O O Si O O Si O O Si Si Si O O Si Si O Si O Si O Si Si Si O O Si O Si O O O Si Si O O Si O O Si O O Si O O O O O O O O O O Si O Si Si O O Si O O O O O O O O Si O O O O Hf Hf O O O O O O O O Hf Hf O O Hf O O O Hf O O O O Hf Hf O O O O Hf O Hf O O O Hf O Hf Hf O O O O O Hf Hf Hf O O O Hf Hf O O Hf O Hf O O O Hf O Hf O O O O Hf O Hf O O Al Eu O O Al Eu O O Al O Al O Al Al O O O O O", "tags": "01101111001111000100001000001101110101111011110100001100111001111000101021211221222121121211111111222211122221221211122112212211122222112112221111111111111111111111", "positions_angstrom": [[9.99, 1.163, 5.535], [3.664, 0.513, 12.405], [0.377, 9.454, 11.63], [6.334, 0.602, 7.325], [10.477, 8.393, 9.439], [9.232, 5.004, 12.197], [8.111, 2.319, 11.023], [8.776, 9.457, 13.209], [8.33, 4.993, 8.028], [7.31, 4.896, 9.292], [0.185, 1.672, 9.414], [3.628, 7.659, 9.492], [8.238, 9.581, 10.676], [9.327, 1.567, 10.234], [10.016, 8.405, 7.916], [2.273, 7.023, 7.145], [2.165, 5.665, 6.247], [8.226, 6.188, 11.832], [5.89, 4.426, 8.611], [10.462, 2.546, 6.324], [2.137, 4.033, 8.316], [7.879, 7.685, 6.102], [2.705, 1.006, 13.695], [8.198, 4.75, 6.411], [9.816, 9.944, 7.415], [5.176, 10.099, 6.773], [4.969, 8.501, 6.995], [7.59, 0.715, 6.306], [4.969, 10.041, 12.515], [7.37, 6.094, 10.382], [8.616, 7.689, 7.539], [1.448, 1.985, 13.525], [8.206, 2.452, 14.201], [9.267, 9.007, 11.792], [2.608, 6.528, 8.67], [7.83, 3.657, 10.198], [9.007, 10.452, 6.09], [5.966, 0.162, 13.62], [1.075, 2.762, 10.248], [6.893, 10.384, 10.306], [0.009, 0.264, 18.203], [3.49, 7.952, 6.55], [3.052, 7.654, 16.483], [9.301, 7.406, 11.649], [6.802, 1.4, 10.834], [4.632, 8.477, 13.062], [8.546, 9.016, 5.338], [8.385, 2.297, 12.59], [6.987, 0.029, 8.69], [0.841, 7.789, 7.194], [8.214, 6.169, 5.568], [1.482, 3.083, 5.963], [4.113, 6.992, 10.87], [3.818, 7.13, 12.468], [6.249, 7.796, 6.257], [5.566, 3.624, 7.212], [1.686, 4.158, 9.846], [7.238, 6.573, 13.075], [1.052, 0.325, 9.448], [2.477, 4.132, 6.732], [10.492, 2.224, 7.907], [5.591, 9.723, 11.032], [4.528, 5.979, 13.316], [2.586, 8.846, 9.933], [8.516, 0.998, 15.009], [5.664, 2.043, 7.525], [4.088, 3.887, 6.584], [4.992, 8.235, 8.584], [1.064, 9.375, 10.152], [6.736, 4.058, 6.164], [1.714, 5.2, 10.981], [9.41, 3.754, 5.981], [3.631, 0.411, 21.648], [9.005, 0.554, 19.535], [2.219, 5.668, 22.133], [10.218, 2.198, 19.809], [2.816, 9.182, 19.995], [8.84, 2.169, 23.613], [8.842, 9.165, 23.614], [2.379, 5.588, 19.986], [1.104, 0.418, 21.848], [6.355, 3.919, 21.848], [0.782, 9.169, 23.66], [6.414, 5.469, 17.954], [10.136, 0.417, 23.24], [7.457, 7.292, 17.829], [4.97, 2.265, 19.656], [2.22, 9.168, 22.133], [8.128, 0.897, 17.711], [8.841, 5.669, 23.615], [0.408, 1.812, 16.263], [9.026, 3.87, 19.518], [7.658, 2.122, 19.967], [2.251, 7.346, 12.897], [7.621, 5.661, 19.905], [9.43, 9.418, 16.001], [6.336, 2.013, 18.108], [5.988, 9.206, 17.286], [8.883, 7.412, 21.656], [3.59, 9.166, 23.606], [8.884, 0.413, 21.657], [0.781, 2.169, 23.661], [1.038, 5.574, 18.394], [7.589, 3.828, 18.032], [3.71, 7.348, 19.607], [6.356, 0.42, 21.848], [3.63, 3.915, 21.65], [1.102, 3.918, 21.845], [4.883, 7.418, 23.235], [10.456, 3.922, 18.029], [7.471, 9.169, 22.141], [2.218, 2.169, 22.133], [5.622, 0.076, 18.782], [6.029, 2.168, 23.661], [2.12, 10.074, 14.14], [2.788, 0.963, 17.889], [6.66, 2.756, 14.592], [4.883, 0.417, 23.233], [10.136, 3.917, 23.239], [1.13, 2.049, 18.237], [2.41, 2.25, 20.006], [1.105, 7.417, 21.847], [6.356, 7.419, 21.85], [3.786, 3.845, 19.361], [4.883, 3.918, 23.234], [6.03, 5.667, 23.662], [4.894, 5.554, 19.32], [5.941, 6.976, 14.466], [0.08, 7.401, 14.408], [7.47, 2.169, 22.14], [3.588, 2.166, 23.604], [3.59, 5.669, 23.605], [0.783, 5.667, 23.66], [10.135, 7.417, 23.239], [4.3, 8.673, 16.375], [8.782, 7.262, 19.321], [3.632, 7.414, 21.648], [5.829, 0.774, 16.447], [8.267, 9.148, 19.876], [8.88, 3.916, 21.657], [7.47, 5.669, 22.142], [6.03, 9.17, 23.661], [3.756, 0.505, 19.499], [10.139, 5.702, 19.803], [1.692, 8.359, 15.933], [9.575, 0.624, 16.597], [0.572, 5.572, 13.13], [6.058, 5.758, 15.976], [6.848, 8.676, 15.357], [5.549, 1.396, 14.828], [3.594, 4.211, 15.721], [2.55, 7.125, 17.952], [10.254, 7.087, 17.639], [8.128, 9.749, 14.732], [1.537, 4.336, 14.801], [10.423, 7.973, 16.119], [5.053, 3.649, 17.51], [0.58, 2.838, 14.817], [1.522, 8.481, 14.083], [3.815, 1.863, 14.657], [9.43, 3.414, 14.614], [3.42, 6.337, 15.674], [5.23, 8.073, 18.736], [2.452, 4.01, 17.771]]}, "structure_after_r2SCAN": {"cell_angstrom": [10.5, 10.5, 29.0], "elements": "O O O Si O O Si O O Si Si Si O O Si Si O Si O Si O Si Si Si O O Si O Si O O O Si Si O O Si O O Si O O Si O O O O O O O O O O Si O Si Si O O Si O O O O O O O O Si O O O O Hf Hf O O O O O O O O Hf Hf O O Hf O O O Hf O O O O Hf Hf O O O O Hf O Hf O O O Hf O Hf Hf O O O O O Hf Hf Hf O O O Hf Hf O O Hf O Hf O O O Hf O Hf O O O O Hf O Hf O O Al Eu O O Al Eu O O Al O Al O Al Al O O O O O", "tags": "01101111001111000100001000001101110101111011110100001100111001111000101021211221222121121211111111222211122221221211122112212211122222112112221111111111111111111111", "positions_angstrom": [[9.99, 1.163, 5.535], [3.879, 0.504, 12.306], [0.46, 9.415, 11.624], [6.334, 0.602, 7.325], [10.533, 8.389, 9.422], [9.202, 4.964, 12.088], [8.164, 2.295, 10.958], [8.768, 9.423, 13.103], [8.33, 4.993, 8.028], [7.31, 4.896, 9.292], [0.225, 1.644, 9.39], [3.663, 7.63, 9.49], [8.372, 9.543, 10.562], [9.325, 1.527, 10.114], [10.016, 8.405, 7.916], [2.273, 7.023, 7.145], [2.165, 5.665, 6.247], [8.252, 6.194, 11.763], [5.89, 4.426, 8.611], [10.462, 2.546, 6.324], [2.137, 4.033, 8.316], [7.879, 7.685, 6.102], [2.907, 1.05, 13.567], [8.198, 4.75, 6.411], [9.816, 9.944, 7.415], [5.176, 10.099, 6.773], [4.969, 8.501, 6.995], [7.59, 0.715, 6.306], [5.131, 9.978, 12.49], [7.374, 6.115, 10.336], [8.616, 7.689, 7.539], [1.692, 2.082, 13.366], [8.446, 2.508, 14.068], [9.343, 8.965, 11.732], [2.608, 6.528, 8.67], [7.795, 3.624, 10.161], [9.007, 10.452, 6.09], [6.142, 0.132, 13.576], [1.086, 2.742, 10.238], [6.994, 10.332, 10.291], [0.272, 0.27, 17.971], [3.49, 7.952, 6.55], [3.273, 7.971, 16.341], [9.393, 7.361, 11.572], [6.873, 1.33, 10.874], [4.753, 8.423, 13.032], [8.546, 9.016, 5.338], [8.607, 2.283, 12.473], [6.987, 0.029, 8.69], [0.841, 7.789, 7.194], [8.214, 6.169, 5.568], [1.482, 3.083, 5.963], [4.196, 6.945, 10.832], [3.931, 7.062, 12.438], [6.249, 7.796, 6.257], [5.566, 3.624, 7.212], [1.711, 4.131, 9.848], [7.289, 6.64, 12.983], [1.111, 0.309, 9.429], [2.477, 4.132, 6.732], [10.492, 2.224, 7.907], [5.748, 9.602, 11.025], [4.645, 5.857, 13.226], [2.646, 8.832, 9.936], [8.722, 1.047, 14.853], [5.664, 2.043, 7.525], [4.088, 3.887, 6.584], [4.992, 8.235, 8.584], [1.131, 9.359, 10.136], [6.736, 4.058, 6.164], [1.73, 5.202, 10.95], [9.41, 3.754, 5.981], [3.965, 0.422, 21.398], [9.275, 0.545, 19.303], [2.553, 5.679, 21.883], [10.49, 2.2, 19.569], [3.232, 9.165, 19.711], [9.174, 2.18, 23.363], [9.176, 9.176, 23.364], [2.702, 5.65, 19.748], [1.438, 0.429, 21.598], [6.689, 3.93, 21.598], [1.116, 9.18, 23.41], [6.715, 5.539, 17.835], [10.469, 0.428, 22.99], [8.01, 7.031, 17.545], [5.238, 2.279, 19.468], [2.554, 9.178, 21.883], [8.375, 0.939, 17.52], [9.174, 5.68, 23.365], [0.63, 1.835, 16.061], [9.33, 3.885, 19.292], [7.95, 2.127, 19.752], [2.373, 7.338, 12.816], [7.941, 5.66, 19.73], [9.532, 9.446, 15.85], [6.619, 2.099, 17.976], [6.083, 9.396, 17.084], [9.217, 7.423, 21.406], [3.924, 9.176, 23.356], [9.217, 0.424, 21.407], [1.115, 2.18, 23.411], [1.346, 5.601, 18.186], [7.851, 3.852, 17.856], [4.071, 7.313, 19.348], [6.69, 0.431, 21.598], [3.964, 3.926, 21.4], [1.436, 3.929, 21.595], [5.217, 7.429, 22.985], [10.76, 3.95, 17.81], [7.805, 9.18, 21.891], [2.552, 2.18, 21.883], [5.865, 0.072, 18.67], [6.363, 2.179, 23.411], [2.255, 10.126, 13.959], [3.045, 1.057, 17.66], [6.883, 2.821, 14.402], [5.217, 0.428, 22.983], [10.469, 3.928, 22.989], [1.378, 2.073, 18.019], [2.679, 2.282, 19.774], [1.439, 7.428, 21.597], [6.69, 7.43, 21.6], [4.07, 3.861, 19.151], [5.217, 3.928, 22.984], [6.364, 5.678, 23.412], [5.21, 5.518, 19.238], [6.024, 6.972, 14.426], [0.182, 7.469, 14.282], [7.804, 2.18, 21.89], [3.922, 2.177, 23.354], [3.924, 5.68, 23.355], [1.117, 5.678, 23.41], [10.469, 7.428, 22.989], [4.24, 9.259, 16.489], [9.139, 7.241, 19.12], [3.966, 7.424, 21.398], [6.082, 0.914, 16.305], [8.548, 9.139, 19.613], [9.214, 3.927, 21.407], [7.804, 5.68, 21.892], [6.364, 9.181, 23.411], [3.995, 0.56, 19.272], [10.46, 5.681, 19.599], [1.825, 8.42, 15.759], [9.795, 0.654, 16.403], [0.581, 5.561, 13.058], [6.215, 5.656, 15.823], [6.909, 8.694, 15.282], [5.76, 1.479, 14.688], [3.963, 4.423, 15.514], [2.887, 7.114, 17.689], [10.632, 7.158, 17.512], [8.188, 9.805, 14.631], [1.794, 4.437, 14.723], [10.568, 8.037, 15.992], [5.321, 3.676, 17.359], [0.857, 2.916, 14.692], [1.631, 8.531, 13.921], [4.036, 1.904, 14.499], [9.698, 3.485, 14.422], [4.001, 6.887, 15.385], [5.624, 7.784, 18.23], [2.758, 4.118, 17.554]]}, "run_times": ["melt and quench of 2 cells with the learned potential PET-MAD, 64 runs (164 atoms): 3,118 to 6,490 s each on 4 vCPUs (AMD EPYC).", "r²SCAN relaxation in VASP, 128 runs (164 atoms): 824 to 10,440 s each on 16 vCPUs (AMD EPYC, Intel Xeon).", "HSE06 single point in VASP, 4 runs (164 atoms): 1,146 to 2,116 s each on 16 vCPUs (AMD EPYC)."]}